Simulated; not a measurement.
{"subject": "Segregation of Ni to the coincidence interface of Ru(0001) with Al-terminated α-Al2O3(0001)", "series": ["Guests at the coincidence interface of Ru(0001) with Al-terminated α-Al2O3(0001), in which the guest changes", "Ni at the interfaces of Ru (hcp), in which the other material or the faces that meet changes"], "method": "Plane-wave PAW r²SCAN, at a cutoff of 540 eV, with no spin–orbit coupling, zero-point energy or entropy. The periodic cell has 164 sites and one guest for every 0.76 nm² of the interface, 9.4 Å from its images. Its size is fixed, and its second interface, whose atoms are held, is 14.9 Å away across the Ru. The learned potential PET-MAD proposed forms at the interface from 19 starts. r²SCAN relaxed 4 of those forms, mostly the likeliest to be lowest. The perfect crystal, in a cell of 96 sites, was searched likewise. The starts had the guest both on sites and in holes, and an atom that it replaces goes to the perfect crystal. A guest beside a vacancy wasn't tried, and a large one may lie lower there. Nor was it tried on the sites of the Al2O3 or inside that, where it may lie lower. Relaxations ran to 0.015 eV/Å, looser than the program's default, on 6 k-points with a Gaussian smearing of 0.25 eV. Each energy is a single point on 31 k-points, at a smearing of 0.15 eV, with a search for lower electronic states, extrapolated to no smearing. In those the program solves a few k-points and interpolates to the rest, which isn't its default, and the search's trials take a coarser mesh. The other cells' meshes are about as dense. The other methods are such single points on r²SCAN's lowest structures, scaled to their own volume of Ru: PBEsol (510 eV, lengths × 0.9954) and RPBE (510 eV, lengths × 1.0116). Neighbours are an element's atoms up to 1.25 times as far as its nearest. A Bader charge is left out where the program warned that the basins are ill-defined. A segregation energy is a form's energy less that of the guest's lowest form in the perfect crystal, so a negative one means that the interface binds it. Whether the guest would dissolve or precipitate isn't tested.", "known_errors": "In our tests on 6 cases at interfaces, twice the area moved the lowest segregation energy by 0.04 eV on average (8% of the mean size, and at most 0.11 eV), and the change in the work of separation by 0.07 eV on average (8% of the mean size, and at most 0.18 eV). Harder searches on other potentials found a form over 0.05 eV lower, in the bulk or at the interface, in none of 20 random cases, and on the faces in 4 of 20. None of those tests had a compound wire or SiO2. ", "lab_check": "Too few measurements could be compared to pass or fail our segregation energies at interfaces. Against the only one, a loosely measured enthalpy at Al's interface with Al₂O₃, r²SCAN bound the guest too weakly, by 57% of the measured size.", "clean_interface": {"method": "r²SCAN", "surface_cells_of_wire_and_partner": [3, 1], "angle_between_their_shortest_lattice_vectors_deg": 30.0, "wire_strain_percent": 0, "partner_principal_strains_percent": [-1.6, -1.6], "wire_thickness_A": 14.9, "partner_thickness_A": 9.7, "wire_atoms_in_a_full_layer": 12, "wire_atoms_added_at_the_interface": 0, "wires_outer_layers": [{"atoms": 12, "spacing_from_the_partners_first_layer_A": 1.98}], "pairs_across_the_interface": {"Ru-Al": {"shortest_A": 2.57, "within_3.2_A": {"pairs_per_nm2": 15.8, "mean_A": 2.57}}, "Ru-O": {"shortest_A": 2.3, "within_2.54_A": {"pairs_per_nm2": 15.8, "mean_A": 2.3}}}, "work_of_separation_J_m2": 1.55, "work_of_parting_one_layer_within_the_wire_J_m2": 6.49, "found_by": "learned potentials' searches over translations and the number of the wire's atoms, with the lowest forms relaxed in r²SCAN. The orientation and termination were chosen, and the interface was kept sharp.", "works_between_the_materials": "They're of this form in a slab with the oxide's far face bare, since a second interface raises them."}, "in_the_perfect_crystal": [{"form": "in place of Ru", "r²SCAN": {"site_without_the_guest": {"neighbours": "12 Ru at a mean 2.67 Å", "Voronoi_volume_A3": 13.5}, "guest_to_neighbours_A": {"Ru": [2.63, 2.63, 2.63, 2.63, 2.63, 2.63, 2.69, 2.69, 2.69, 2.69, 2.69, 2.7]}, "guest_Voronoi_volume_A3": 13.3, "largest_move_of_the_host_A": 0.02, "guest_Bader_charge_e": 0.02, "guest_Hirshfeld_moment_muB": 0.0}, "PBEsol": {"guest_Hirshfeld_moment_muB": 0.0}, "RPBE": {"guest_Hirshfeld_moment_muB": 0.0}}], "at_the_interface": [{"form": "in place of Ru, 1.0 Å from the plane", "such_places_per_nm2": 15.79, "r²SCAN": {"site_without_the_guest": {"neighbours": "1 O at a mean 2.30 Å, 9 Ru at a mean 2.66 Å and 1 Al at a mean 2.57 Å", "Voronoi_volume_A3": 13.2}, "guest_to_neighbours_A": {"O": [2.47], "Al": [2.49], "Ru": [2.53, 2.53, 2.55, 2.6, 2.61, 2.66, 2.67, 2.77, 2.78]}, "guest_Voronoi_volume_A3": 13.2, "largest_move_of_the_host_A": 0.11, "guest_Hirshfeld_moment_muB": 0.24}, "PBEsol": {"guest_Hirshfeld_moment_muB": 0.0}, "RPBE": {"guest_Hirshfeld_moment_muB": 0.0}}, {"form": "in place of Ru, 3.0 Å from the plane", "such_places_per_nm2": 5.26, "r²SCAN": {"site_without_the_guest": {"neighbours": "12 Ru at a mean 2.65 Å", "Voronoi_volume_A3": 13.2}, "guest_to_neighbours_A": {"Ru": [2.54, 2.54, 2.54, 2.63, 2.63, 2.63, 2.69, 2.69, 2.69, 2.69, 2.69, 2.69]}, "guest_Voronoi_volume_A3": 13.0, "largest_move_of_the_host_A": 0.03, "guest_Bader_charge_e": 0.06, "guest_Hirshfeld_moment_muB": 0.47, "segregation_energy_eV": 0.24}}, {"form": "in place of Ru, 3.0 Å from the plane", "such_places_per_nm2": 5.26, "r²SCAN": {"site_without_the_guest": {"neighbours": "12 Ru at a mean 2.65 Å", "Voronoi_volume_A3": 13.2}, "guest_to_neighbours_A": {"Ru": [2.54, 2.54, 2.54, 2.64, 2.64, 2.64, 2.69, 2.69, 2.69, 2.69, 2.69, 2.69]}, "guest_Voronoi_volume_A3": 13.0, "largest_move_of_the_host_A": 0.03, "guest_Bader_charge_e": 0.06, "guest_Hirshfeld_moment_muB": 0.41, "segregation_energy_eV": 0.27}}, {"form": "in place of Ru, 3.0 Å from the plane", "such_places_per_nm2": 5.26, "r²SCAN": {"site_without_the_guest": {"neighbours": "12 Ru at a mean 2.66 Å", "Voronoi_volume_A3": 13.4}, "guest_to_neighbours_A": {"Ru": [2.59, 2.59, 2.59, 2.66, 2.66, 2.66, 2.69, 2.69, 2.69, 2.69, 2.69, 2.69]}, "guest_Voronoi_volume_A3": 13.3, "largest_move_of_the_host_A": 0.03, "guest_Hirshfeld_moment_muB": 0.57, "segregation_energy_eV": 0.31}}], "cohesion": {"method": "The cell is parted between its two materials by 13 Å of vacuum, with a dipole correction, and relaxed. The change in the work of separation is the guest's energy on the faces less that in its lowest form at the interface (Rice and Wang's measure), so a positive one strengthens it and a negative one embrittles it. This is ideal brittle parting, with no plasticity, and it matters only as far as the guest gathers there. r²SCAN relaxed 2 of the potential's forms on the faces. The two materials stay joined at the cell's second interface.", "lab_check": "This sort missed its lab check, of the sign of a guest's effect on adhesion. With the guest in the lowest form that counted on either face, r²SCAN (in some cases r²SCAN+rVV10) had the right sign in 12 of 13 cases where it lowers a measured adhesion, and in 6 of 11 where it raises one (3 of 11 before we found values on oxides' faces unsound, and stopped counting them). With the guest kept on the wire's face those were 9 of 13 and 9 of 11. Most of the measurements are loose, and a bare face can be far more reactive than a real one.", "with_the_guest_on_the_face_of_the_wire": {"form": "in place of Ru, in the outermost plane of the face of Ru", "r²SCAN": {"site_without_the_guest": {"neighbours": "9 Ru at a mean 2.66 Å"}, "guest_to_neighbours_A": {"Ru": [2.55, 2.55, 2.55, 2.7, 2.7, 2.7, 2.7, 2.7, 2.7]}, "largest_move_of_the_host_A": 0.03, "guest_Bader_charge_e": -0.02, "guest_Hirshfeld_moment_muB": 0.0, "change_in_work_function_eV": -0.02, "segregation_energy_eV": -0.45}, "PBEsol": {"guest_Hirshfeld_moment_muB": 0.0}, "RPBE": {"guest_Hirshfeld_moment_muB": 0.0}, "at_this_coverage": {"r²SCAN": {"J_m2": 0.01}}}, "with_the_guest_on_the_face_of_the_other_material": "No value is given. In this cell a guest there can trade electrons with the wire, through the second interface, which it couldn't once they were parted. "}, "structure": {"about": "The lowest form at the interface, relaxed in r²SCAN, in Å, from the guest outwards. The interface is normal to z.", "cell": [[8.113, 4.684, 0.0], [-8.113, 4.684, 0.0], [0.0, 0.0, 24.559]], "atoms": "Ni 0.00 0.00 0.00; O 0.08 -0.10 2.46; Al -1.30 0.75 1.98; Ru -0.01 -1.53 -2.02; Ru 1.32 0.78 -2.02; Ru -1.36 0.78 -2.01; Ru -1.34 -2.23 0.05; Ru 1.26 2.28 0.05; Ru 1.26 -2.34 0.06; Ru 2.67 0.08 0.06; Ru -1.36 2.41 0.05; Ru -2.78 -0.02 0.05; O -1.33 -2.20 2.35; O 1.21 2.30 2.36; O 1.21 -2.38 2.35; O 2.73 0.14 2.36; O -1.33 2.45 2.35; O -2.82 -0.02 2.35; Ru 2.68 -1.55 -1.97; Ru -2.71 -1.55 -1.99; Al 1.34 0.78 3.36; Ru -0.01 3.13 -1.99; Al 2.69 -1.55 2.06; Al -0.01 -1.54 3.63; Ru -0.02 0.01 -4.13; Al -2.71 -1.55 3.34; Ru 1.33 -3.89 -1.99; Ru 4.04 0.80 -1.99; Al 2.69 3.12 2.04; Al -1.36 -3.89 2.04; Ru -4.08 0.79 -2.00; Ru -4.01 2.31 0.06; Ru 0.04 4.65 0.06; Ru -4.01 -2.36 0.06; Al -0.01 3.12 3.61; O 1.37 -0.68 4.54; O 0.08 1.52 4.55; O -1.46 -0.83 4.54; Ru 2.69 0.01 -4.13; Ru 1.34 -2.33 -4.13; Ru -1.37 -2.34 -4.13; Ru 1.34 2.36 -4.13; Ru -2.72 0.01 -4.13; Ru -1.37 2.35 -4.13; O -3.98 2.26 2.34; O 0.08 4.59 2.35; O 4.14 2.26 2.34; Al -2.71 3.12 3.33; Al 1.34 -3.90 3.34; Ru 5.32 -0.02 0.06; Ru -5.43 0.09 0.06; O 2.62 1.53 4.51; Al -4.06 0.79 3.60; Al 4.05 0.78 3.60; O 0.07 -3.18 4.51; O -2.70 1.67 4.52; Al -1.36 0.79 5.47; O 5.27 -0.03 2.35; O -5.38 0.13 2.35; Ru 5.39 -1.54 -2.00; Ru -5.42 -1.55 -1.98; O -2.70 -3.02 4.50; O -3.99 -0.83 4.50; O 2.61 -3.15 4.50; Al 1.34 0.79 5.97; O 4.13 -0.84 4.51; Ru 4.04 -2.33 -4.12; Ru -0.02 -4.67 -4.12; Ru -4.08 -2.33 -4.12; Al 2.70 -1.56 5.47; Ru -0.01 -1.55 -6.26; Ru 1.34 0.79 -6.27; Ru -1.37 0.79 -6.27; Al -2.70 -1.55 5.96; O -0.12 0.04 6.73; Ru 5.39 0.01 -4.12; Ru -5.43 0.01 -4.12; Ru 2.69 -1.55 -6.26; Ru -0.01 3.13 -6.25; Ru -2.72 -1.55 -6.26; Ru 6.74 0.79 -1.97; O -1.34 2.24 6.72; O -2.63 0.08 6.72; O 1.43 -2.26 6.73; Al 1.34 -3.90 5.96; O 2.72 -0.10 6.73; O -1.34 -2.45 6.72; O 1.43 2.42 6.73; Ru 4.04 0.79 -6.26; Ru 1.34 -3.89 -6.27; Ru -1.37 -3.89 -6.27; Ru -4.07 0.79 -6.26; Al -5.41 -1.55 5.47; Al -0.01 -1.55 7.79; O 6.67 -0.81 4.50; O 3.94 -2.30 6.72; O -6.76 -0.68 4.51; O 3.95 2.39 6.72; Al 5.40 -1.56 5.95; Al -1.36 0.79 8.05; Ru -0.02 0.01 -8.40; Al -0.01 3.13 7.79; Ru 5.39 -1.55 -6.27; Ru -5.42 -1.55 -6.27; O -5.39 -0.10 6.72; Al 2.70 -1.55 8.05; O 5.49 0.08 6.72; Al 6.75 0.78 5.46; Al 4.05 0.79 7.79; Al -4.06 0.79 7.79; Ru 1.34 -2.33 -8.41; Ru 2.69 0.01 -8.41; Ru 1.34 2.35 -8.41; Ru -1.36 -2.33 -8.41; Ru -1.36 2.35 -8.41; Ru -2.72 0.01 -8.41; O -1.29 -0.78 8.89; O 1.30 -0.83 8.89; O -0.04 1.63 8.89; Al -1.36 -3.90 8.05; O -0.04 -3.05 8.89; O -2.75 1.51 8.89; O 2.76 1.56 8.89; Ru 4.04 -2.33 -8.41; Ru -4.07 -2.33 -8.41; Al 1.34 0.79 9.51; O 1.30 3.86 8.89; O 4.02 -0.71 8.89; O -1.29 3.90 8.89; O -4.09 -0.71 8.89; Al -5.42 -1.55 8.05; Ru 5.40 0.01 -8.41; Ru -5.42 0.01 -8.41; Al -2.71 -1.55 9.51; Al 1.34 -3.90 9.51; O 8.00 0.04 6.72; O 5.36 1.51 8.89; O -5.35 1.56 8.89; Ru -0.01 -1.55 -10.53; Ru -1.36 0.79 -10.54; Ru 1.34 0.79 -10.56; Ru 2.69 -1.55 -10.53; Ru -0.01 3.13 -10.52; Ru -2.71 -1.55 -10.56; Al 5.40 -1.55 9.51; Ru 4.05 0.79 -10.53; Ru -1.36 -3.90 -10.53; Ru -4.07 0.79 -10.53; Ru 1.34 -3.90 -10.56; Ru 8.10 0.01 -8.41; Ru -5.42 -1.55 -10.53; Ru 5.40 -1.55 -10.56; Ru -0.02 0.00 11.96; Ru 1.34 -2.33 11.96; Ru -1.35 -2.34 11.96; Ru 2.70 0.00 11.96; Ru -1.35 2.35 11.96; Ru 1.34 2.36 11.96; Ru -2.71 0.02 11.96; Ru 4.04 -2.34 11.96; Ru 4.04 2.34 11.96; Ru 5.40 0.02 11.96; Ru -5.41 0.00 11.96; Ru 8.10 0.00 11.96"}, "run_times": ["relaxations with the learned potential PET-MAD, which propose the guest's sites, 3 runs (96 to 164 atoms): 163 to 297 s each on 16 vCPUs (AMD EPYC, Intel Xeon).", "r²SCAN relaxation, 4 runs (96 to 164 atoms): 108 to 734 s each on 8 vCPUs (AMD EPYC, AMD EPYC 9755, Intel Xeon).", "r²SCAN relaxation, in which at least one calculation stopped for want of memory: 1,071 s on 8 vCPUs (AMD EPYC).", "r²SCAN relaxation, 4 runs (97 to 164 atoms): 502 to 2,295 s each on 16 vCPUs (AMD EPYC, Intel Xeon).", "r²SCAN single point, with a search for lower electronic states, in the DFT code, 3 runs (96 to 164 atoms): 428 to 1,217 s each on 16 vCPUs (AMD EPYC, Intel Xeon).", "PBEsol stresses of the perfect crystal, for its lattice, in the DFT code (2 atoms): 13 s on 16 vCPUs (AMD EPYC).", "PBEsol single point, with a search for lower electronic states, in the DFT code, 2 runs (96 atoms): 361 to 658 s each on 8 vCPUs (AMD EPYC, AMD EPYC 9755).", "RPBE stresses of the perfect crystal, for its lattice, in the DFT code (2 atoms): 13 s on 16 vCPUs (AMD EPYC).", "RPBE single point, with a search for lower electronic states, in the DFT code, 2 runs (96 atoms): 391 to 993 s each on 8 vCPUs (AMD EPYC, Intel Xeon).", "r²SCAN relaxation, in which at least one calculation stopped for want of memory: 2,326 s on 16 vCPUs (AMD EPYC).", "r²SCAN relaxation, 4 runs (164 atoms): 23 to 43 s each on one H100.", "r²SCAN single point, with a search for lower electronic states, in the DFT code, 5 runs (164 atoms): 62 to 93 s each on one H100.", "PBEsol single point, with a search for lower electronic states, in the DFT code, 2 runs (164 atoms): 30 to 51 s each on one H100.", "PBEsol single point, with a search for lower electronic states, in the DFT code, 2 runs (164 atoms): 27 to 37 s each on one H200.", "RPBE single point, with a search for lower electronic states, in the DFT code, 2 runs (164 atoms): 45 to 55 s each on one H100.", "RPBE single point, with a search for lower electronic states, in the DFT code, 2 runs (164 atoms): 28 to 42 s each on one H200.", "r²SCAN relaxation (164 atoms): 19 s on one H200.", "r²SCAN single point, with a search for lower electronic states, in the DFT code (164 atoms): 70 s on one H200."]}